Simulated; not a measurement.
{"pair": "C–V", "atomic_numbers": [6, 23], "series": ["Short-range repulsion between C and another atom", "Short-range repulsion between V and another atom"], "about": "The energy of two neutral atoms as they're pushed together, over that of the separate atoms in the same method. It sets how an ion scatters and slows in plasma etching, sputtering and implantation. Each value is that of the lowest electronic state found with the nuclei at rest. A real collision can be too fast to stay in that state, and can eject electrons, and in a solid the neighbours change the last few eV.", "method": "All-electron calculations in PySCF, spin-unrestricted, with scalar relativity (spin-free X2C), Gaussian nuclei, density fitting and no spin–orbit coupling. The basis is Dyall's uncontracted all-electron triple-zeta one, to which we added even-tempered diffuse functions, and d and f functions in its gaps. It has no counterpoise correction. Of the functionals, r²SCAN is the main one, and only ωB97M-V has a term for dispersion.", "search": "At each distance r²SCAN searched the spins and the numbers of filled σ, π, δ and φ orbitals, in the like double-zeta basis, with real orbitals and the symmetry C2v. It moved one electron at a time, tried the neighbouring distances' configurations and orbitals, and tried opposite spins on the two atoms. The other methods ranked up to twelve of its configurations within 2 eV of its lowest, in that basis. Its own lowest few and each of theirs were then run in the triple-zeta basis, where each method gives its lowest. They all start from r²SCAN's orbitals, so they can miss a state that it puts higher or lacks, as where Hartree–Fock would part the two spins further, or slide into another of the same symmetry. No solution's stability was tested, so one may be a saddle point, and too high. For each free atom, up to eight within 2 eV were run in every method. A d-block atom was also run from every high-spin filling of its s and d orbitals, and of their hybrids. Under about 100 eV, Hartree–Fock then made a like search of its own for the pair, and gives the lower of its two results. MP2 and CCSD(T) weren't run on that search's states.", "correlated_methods": "CCSD(T) is unrestricted MP2 in the triple-zeta basis, plus the difference between CCSD(T) and MP2 in the double-zeta one, without its highest empty orbitals. For the pair it's the lowest over the configurations that are lowest in r²SCAN, ωB97M-V or MP2. A run with an amplitude over 0.6 has broken down, and isn't counted, for the pair or for an atom. CCSD(T) also needs the same Hartree–Fock determinant in both bases. So under 100 eV it isn't given where a jump in the difference between their MP2 correlation energies suggests otherwise, as at about 0.2% of points. MP2 and CCSD(T) correlate all 29 electrons.", "formulas": "ZBL, Kr–C and Molière aren't calculations of this pair. They're the general screened Coulomb formulas that simulators of sputtering and implantation use, with the last two on Firsov's screening length, as in SDTrimSP's manual (Mutzke et al., report IPP 2019-02).", "numerical_checks": "A sample of 89 pairs was searched again, about twice as widely. Atoms with open d shells are the hardest to search, and there is one such atom in 39 of those pairs, and two in 14. Of the sample's 1845 distances, the second search was over 0.05 eV lower at 5 (at worst by 0.08 eV, for Mg–La at 2.2 Å, or 4% of its energy of 2.11 eV), and the first at 4 (at worst by 0.12 eV, for Br–Zr at 2 Å, or 7.1% of its energy of -1.67 eV). At 24 test geometries of 12 pairs, a much finer grid, exact integrals on the same density, and dropping fewer nearly dependent functions each moved r²SCAN's repulsion by at most 0.004 eV, and at most 0.7%.", "lab_check": "This sort of pair hasn't been checked against measurements, which we have only for pairs of noble gases. Pairs of noble gases missed our check against 26 curves of 14 pairs, which were fitted to the scattering of fast beams between 1954 and 1974, and mostly come from one review (Leonas, Sov. Phys. Usp. 15, 266 (1973)). At the middles of those curves, from 0.4 to 78 eV, r²SCAN's closest approach is off by a mean 5.4% (the mark was 5%, the signed mean is +3.7% and the worst 13%), CCSD(T)'s by 5.4% and the ZBL formula's by 9.7%. In its changes between pairs, of a mean 0.61 Å, r²SCAN is off by 21% (the mark was a third), with the right sign in 219 of the 222 over 0.1 Å.", "doubts": ["CCSD(T) puts the free V atom's configuration that is lowest in r²SCAN 0.3 eV over another. So the two methods' curves end in unlike atoms, and r²SCAN's last few eV are less sure, as are the formulas' errors against them.", "Some of these results are doubtful; see the notes after them."], "free_atoms_in_r²SCAN": {"C": {"spin": 2, "highest_filled_level_eV": -6.57}, "V": {"spin": 5, "highest_filled_level_eV": -2.8, "spin_in_other_methods": {"ωB97M-V": 3, "Hartree–Fock": 3, "CCSD(T)": 3}}}, "energies_eV": [{"distance_Å": 0.1, "r²SCAN": 10055.9, "LDA": 10046.8, "PBE0": 10055.3, "ωB97M-V": 10057.3, "Hartree–Fock": 10065.4, "MP2": 10054.0, "CCSD(T)": 10057.5, "ZBL": 9838.1, "Kr–C": 10136.7, "Molière": 9677.5}, {"distance_Å": 0.125, "r²SCAN": 7048.4, "LDA": 7039.3, "PBE0": 7047.7, "ωB97M-V": 7049.6, "Hartree–Fock": 7058.1, "MP2": 7047.9, "CCSD(T)": 7050.5, "ZBL": 6849.3, "Kr–C": 7070.8, "Molière": 6763.7}, {"distance_Å": 0.15, "r²SCAN": 5182.6, "LDA": 5173.4, "PBE0": 5182.1, "ωB97M-V": 5183.9, "Hartree–Fock": 5192.5, "MP2": 5183.2, "CCSD(T)": 5185.2, "ZBL": 5004.8, "Kr–C": 5183.9, "Molière": 4965.8}, {"distance_Å": 0.2, "r²SCAN": 3029.1, "LDA": 3021.1, "PBE0": 3028.7, "ωB97M-V": 3030.1, "Hartree–Fock": 3037.3, "MP2": 3029.4, "CCSD(T)": 3031.0, "ZBL": 2933.8, "Kr–C": 3073.1, "Molière": 2955.6}, {"distance_Å": 0.25, "r²SCAN": 1887.6, "LDA": 1880.7, "PBE0": 1887.2, "ωB97M-V": 1888.2, "Hartree–Fock": 1894.2, "MP2": 1887.1, "CCSD(T)": 1888.7, "ZBL": 1864.7, "Kr–C": 1983.9, "Molière": 1925.3}, {"distance_Å": 0.3, "r²SCAN": 1241.0, "LDA": 1234.7, "PBE0": 1240.7, "ωB97M-V": 1241.5, "Hartree–Fock": 1247.1, "MP2": 1240.2, "CCSD(T)": 1241.7, "ZBL": 1250.6, "Kr–C": 1353.6, "Molière": 1334.4}, {"distance_Å": 0.35, "r²SCAN": 857.1, "LDA": 851.2, "PBE0": 856.8, "ωB97M-V": 857.6, "Hartree–Fock": 863.0, "MP2": 856.1, "CCSD(T)": 857.8, "ZBL": 872.5, "Kr–C": 960.2, "Molière": 967.4}, {"distance_Å": 0.4, "r²SCAN": 617.3, "LDA": 611.8, "PBE0": 617.0, "ωB97M-V": 617.8, "Hartree–Fock": 623.0, "MP2": 616.4, "CCSD(T)": 618.1, "ZBL": 627.6, "Kr–C": 701.1, "Molière": 725.3}, {"distance_Å": 0.45, "r²SCAN": 457.5, "LDA": 452.5, "PBE0": 457.4, "ωB97M-V": 458.1, "Hartree–Fock": 462.4, "MP2": 456.8, "CCSD(T)": 458.5, "ZBL": 462.8, "Kr–C": 523.6, "Molière": 557.9}, {"distance_Å": 0.5, "r²SCAN": 342.6, "LDA": 338.0, "PBE0": 342.3, "ωB97M-V": 343.1, "Hartree–Fock": 347.0, "MP2": 342.1, "CCSD(T)": 343.5, "ZBL": 348.3, "Kr–C": 398.3, "Molière": 437.5}, {"distance_Å": 0.6, "r²SCAN": 188.7, "LDA": 185.0, "PBE0": 188.4, "ωB97M-V": 189.0, "Hartree–Fock": 192.8, "MP2": 188.4, "CCSD(T)": 189.6, "ZBL": 207.3, "Kr–C": 240.9, "Molière": 280.8}, {"distance_Å": 0.7, "r²SCAN": 102.7, "LDA": 99.36, "PBE0": 102.4, "ωB97M-V": 102.8, "Hartree–Fock": 106.6, "MP2": 102.4, "CCSD(T)": 103.5, "ZBL": 129.8, "Kr–C": 152.6, "Molière": 187.4}, {"distance_Å": 0.8, "r²SCAN": 55.72, "LDA": 52.84, "PBE0": 55.62, "ωB97M-V": 55.89, "Hartree–Fock": 59.71, "MP2": 55.22, "CCSD(T)": 56.65, "ZBL": 84.4, "Kr–C": 100.3, "Molière": 128.3}, {"distance_Å": 0.9, "r²SCAN": 29.98, "LDA": 27.41, "PBE0": 29.88, "ωB97M-V": 29.84, "Hartree–Fock": 33.63, "MP2": 29.34, "CCSD(T)": 30.75, "ZBL": 56.53, "Kr–C": 67.81, "Molière": 89.53}, {"distance_Å": 1.0, "r²SCAN": 15.06, "LDA": 12.59, "PBE0": 14.89, "ωB97M-V": 14.72, "Hartree–Fock": 19.52, "MP2": 14.15, "CCSD(T)": 15.44, "ZBL": 38.75, "Kr–C": 46.94, "Molière": 63.32}, {"distance_Å": 1.1, "r²SCAN": 6.515, "LDA": 4.191, "PBE0": 6.36, "ωB97M-V": 6.167, "Hartree–Fock": 11.23, "MP2": 5.566, "CCSD(T)": 6.826, "ZBL": 27.09, "Kr–C": 33.12, "Molière": 45.26}, {"distance_Å": 1.2, "r²SCAN": 1.519, "LDA": -0.675, "PBE0": 1.445, "ωB97M-V": 1.251, "Hartree–Fock": 6.595, "MP2": 0.553, "CCSD(T)": 1.812, "ZBL": 19.24, "Kr–C": 23.73, "Molière": 32.64}, {"distance_Å": 1.3, "r²SCAN": -1.386, "LDA": -3.567, "PBE0": -1.348, "ωB97M-V": -1.516, "Hartree–Fock": 4.035, "MP2": -2.363, "CCSD(T)": -1.104, "ZBL": 13.87, "Kr–C": 17.22, "Molière": 23.7}, {"distance_Å": 1.4, "r²SCAN": -2.973, "LDA": -5.043, "PBE0": -2.81, "ωB97M-V": -2.923, "Hartree–Fock": 2.285, "MP2": -4.258, "CCSD(T)": -2.697, "ZBL": 10.12, "Kr–C": 12.63, "Molière": 17.31}], "closest_approach": {"about": "The turning point of a head-on collision with that energy in the centre-of-mass frame, by interpolating each method's energies.", "values": [{"energy_eV": 1, "distance_Å": {"r²SCAN": 1.214, "LDA": 1.159, "PBE0": 1.213, "ωB97M-V": 1.207, "MP2": 1.188, "CCSD(T)": 1.223, "ZBL": 2.265, "Kr–C": 2.3, "Molière": 2.37}, "formulas'_errors_in_%_of_r²SCAN's_distance": {"ZBL": 86.5, "Kr–C": 89.4, "Molière": 95.2}, "of_the_methods_but_Hartree–Fock": {"spread_in_%_of_r²SCAN's_distance": 5.2, "against_ZBL": "all stop the atoms closer together"}}, {"energy_eV": 3, "distance_Å": {"r²SCAN": 1.164, "LDA": 1.12, "PBE0": 1.162, "ωB97M-V": 1.158, "Hartree–Fock": 1.354, "MP2": 1.144, "CCSD(T)": 1.171, "ZBL": 1.824, "Kr–C": 1.896, "Molière": 1.985}, "formulas'_errors_in_%_of_r²SCAN's_distance": {"ZBL": 56.7, "Kr–C": 62.8, "Molière": 70.5}, "of_the_methods_but_Hartree–Fock": {"spread_in_%_of_r²SCAN's_distance": 4.4, "against_ZBL": "all stop the atoms closer together"}}, {"energy_eV": 10, "distance_Å": {"r²SCAN": 1.053, "LDA": 1.025, "PBE0": 1.05, "ωB97M-V": 1.048, "Hartree–Fock": 1.121, "MP2": 1.042, "CCSD(T)": 1.056, "ZBL": 1.404, "Kr–C": 1.477, "Molière": 1.579}, "formulas'_errors_in_%_of_r²SCAN's_distance": {"ZBL": 33.4, "Kr–C": 40.3, "Molière": 50.0}, "of_the_methods_but_Hartree–Fock": {"spread_in_%_of_r²SCAN's_distance": 3.0, "against_ZBL": "all stop the atoms closer together"}}, {"energy_eV": 30, "distance_Å": {"r²SCAN": 0.9, "LDA": 0.887, "PBE0": 0.899, "ωB97M-V": 0.899, "Hartree–Fock": 0.921, "MP2": 0.897, "CCSD(T)": 0.904, "ZBL": 1.071, "Kr–C": 1.129, "Molière": 1.226}, "formulas'_errors_in_%_of_r²SCAN's_distance": {"ZBL": 19.0, "Kr–C": 25.5, "Molière": 36.3}, "of_the_methods_but_Hartree–Fock": {"spread_in_%_of_r²SCAN's_distance": 1.9, "against_ZBL": "all stop the atoms closer together"}}, {"energy_eV": 100, "distance_Å": {"r²SCAN": 0.704, "LDA": 0.699, "PBE0": 0.704, "ωB97M-V": 0.705, "Hartree–Fock": 0.711, "MP2": 0.704, "CCSD(T)": 0.706, "ZBL": 0.76, "Kr–C": 0.801, "Molière": 0.869}, "formulas'_errors_in_%_of_r²SCAN's_distance": {"ZBL": 7.9, "Kr–C": 13.7, "Molière": 23.4}, "of_the_methods_but_Hartree–Fock": {"spread_in_%_of_r²SCAN's_distance": 1.0, "against_ZBL": "all stop the atoms closer together"}}, {"energy_eV": 300, "distance_Å": {"r²SCAN": 0.522, "LDA": 0.52, "PBE0": 0.522, "ωB97M-V": 0.523, "Hartree–Fock": 0.525, "MP2": 0.522, "CCSD(T)": 0.523, "ZBL": 0.528, "Kr–C": 0.555, "Molière": 0.584}, "formulas'_errors_in_%_of_r²SCAN's_distance": {"ZBL": 1.0, "Kr–C": 6.3, "Molière": 11.9}, "of_the_methods_but_Hartree–Fock": {"spread_in_%_of_r²SCAN's_distance": 0.6, "against_ZBL": "all stop the atoms closer together"}}, {"energy_eV": 1000, "distance_Å": {"r²SCAN": 0.3284, "LDA": 0.3276, "PBE0": 0.3284, "ωB97M-V": 0.3285, "Hartree–Fock": 0.3292, "MP2": 0.3283, "CCSD(T)": 0.3285, "ZBL": 0.3305, "Kr–C": 0.3438, "Molière": 0.3446}, "formulas'_errors_in_%_of_r²SCAN's_distance": {"ZBL": 0.6, "Kr–C": 4.7, "Molière": 4.9}, "of_the_methods_but_Hartree–Fock": {"spread_in_%_of_r²SCAN's_distance": 0.3, "against_ZBL": "all stop the atoms closer together"}}, {"energy_eV": 3000, "distance_Å": {"r²SCAN": 0.201, "LDA": 0.2007, "PBE0": 0.201, "ωB97M-V": 0.201, "Hartree–Fock": 0.2012, "MP2": 0.201, "CCSD(T)": 0.201, "ZBL": 0.1977, "Kr–C": 0.2026, "Molière": 0.1984}, "formulas'_errors_in_%_of_r²SCAN's_distance": {"ZBL": -1.6, "Kr–C": 0.8, "Molière": -1.3}, "of_the_methods_but_Hartree–Fock": {"spread_in_%_of_r²SCAN's_distance": 0.2, "against_ZBL": "all stop the atoms farther apart"}}]}, "momentum_transfer_cross_section": {"about": "The classical scattering integral of 1 − cos θ over the impact area, at that energy in the centre-of-mass frame, by our own quadrature. A calculated curve counts only where it's positive, so the pair's attraction is left out. The nuclear stopping is the energy that the moving atom loses to one at rest, integrated over the impact area, and so is that area times half its loss in a head-on collision. It's for the elements' mean masses, and leaves out electronic stopping.", "values": [{"energy_eV": 100, "area_Å²": {"r²SCAN": 1.85, "LDA": 1.82, "PBE0": 1.85, "ωB97M-V": 1.85, "MP2": 1.85, "CCSD(T)": 1.86, "ZBL": 2.27, "Kr–C": 2.53, "Molière": 3.0}, "formulas'_errors_in_%_of_r²SCAN's_area": {"ZBL": 22.9, "Kr–C": 36.8, "Molière": 62.3}, "nuclear_stopping": {"C on V": {"energy_in_the_laboratory_eV": 124, "eV_Å²": {"r²SCAN": 70.6, "ZBL": 86.7}}, "V on C": {"energy_in_the_laboratory_eV": 524, "eV_Å²": {"r²SCAN": 299.0, "ZBL": 368.0}}}}, {"energy_eV": 300, "area_Å²": {"r²SCAN": 1.08, "LDA": 1.07, "PBE0": 1.08, "ωB97M-V": 1.08, "MP2": 1.08, "CCSD(T)": 1.08, "ZBL": 1.15, "Kr–C": 1.27, "Molière": 1.46}, "formulas'_errors_in_%_of_r²SCAN's_area": {"ZBL": 6.1, "Kr–C": 17.8, "Molière": 35.3}, "nuclear_stopping": {"C on V": {"energy_in_the_laboratory_eV": 371, "eV_Å²": {"r²SCAN": 124.0, "ZBL": 131.0}}, "V on C": {"energy_in_the_laboratory_eV": 1572, "eV_Å²": {"r²SCAN": 525.0, "ZBL": 557.0}}}}, {"energy_eV": 1000, "area_Å²": {"r²SCAN": 0.479, "LDA": 0.476, "PBE0": 0.479, "ωB97M-V": 0.479, "MP2": 0.479, "CCSD(T)": 0.479, "ZBL": 0.481, "Kr–C": 0.527, "Molière": 0.555}, "formulas'_errors_in_%_of_r²SCAN's_area": {"ZBL": 0.4, "Kr–C": 10.0, "Molière": 15.9}, "nuclear_stopping": {"C on V": {"energy_in_the_laboratory_eV": 1236, "eV_Å²": {"r²SCAN": 183.0, "ZBL": 183.0}}, "V on C": {"energy_in_the_laboratory_eV": 5241, "eV_Å²": {"r²SCAN": 775.0, "ZBL": 778.0}}}}, {"energy_eV": 3000, "area_Å²": {"r²SCAN": 0.191, "LDA": 0.191, "PBE0": 0.191, "ωB97M-V": 0.191, "MP2": 0.191, "CCSD(T)": 0.191, "ZBL": 0.189, "Kr–C": 0.201, "Molière": 0.198}, "formulas'_errors_in_%_of_r²SCAN's_area": {"ZBL": -1.4, "Kr–C": 5.2, "Molière": 3.6}, "nuclear_stopping": {"C on V": {"energy_in_the_laboratory_eV": 3707, "eV_Å²": {"r²SCAN": 219.0, "ZBL": 216.0}}, "V on C": {"energy_in_the_laboratory_eV": 15724, "eV_Å²": {"r²SCAN": 928.0, "ZBL": 915.0}}}}]}, "electronic_states": {"about": "In r²SCAN. The screening is the energy as a share of the bare nuclei's repulsion. The spin is the excess of electrons with one spin over those with the other, or 2S. Where S² is well over S(S + 1), the determinant mixes several spin states, and its spin needn't be the true ground state's. Other methods' spins are given where their lowest configuration's differs. A dipole is positive if the second atom's end is. The next configuration's energy is over the lowest's, and is given only where one that was run lies within 1 eV. It has to differ in its numbers of σ, π, δ or φ electrons, or of doubly filled orbitals.", "values": [{"distance_Å": 0.1, "screening": 0.506, "electrons": "13 σ, 12 π, 4 δ", "spin": 1, "S²": 0.75, "highest_filled_level_eV": -2.32, "dipole_D": 2.13, "next_configuration_eV": 0.21, "starts_tried": 15}, {"distance_Å": 0.125, "screening": 0.443, "electrons": "14 σ, 12 π, 3 δ", "spin": 1, "S²": 0.75, "highest_filled_level_eV": -4.64, "dipole_D": 3.75, "next_configuration_eV": 0.55, "starts_tried": 16}, {"distance_Å": 0.15, "screening": 0.391, "electrons": "14 σ, 12 π, 3 δ", "spin": 1, "S²": 0.75, "highest_filled_level_eV": -4.73, "dipole_D": 3.64, "next_configuration_eV": 0.98, "starts_tried": 7}, {"distance_Å": 0.2, "screening": 0.305, "electrons": "14 σ, 12 π, 3 δ", "spin": 1, "S²": 0.75, "highest_filled_level_eV": -4.83, "dipole_D": 3.27, "starts_tried": 7}, {"distance_Å": 0.25, "screening": 0.237, "electrons": "14 σ, 12 π, 3 δ", "spin": 1, "S²": 0.75, "highest_filled_level_eV": -4.86, "dipole_D": 2.83, "starts_tried": 7}, {"distance_Å": 0.3, "screening": 0.187, "electrons": "14 σ, 12 π, 3 δ", "spin": 1, "S²": 0.75, "highest_filled_level_eV": -4.42, "dipole_D": 2.28, "starts_tried": 10}, {"distance_Å": 0.35, "screening": 0.151, "electrons": "14 σ, 12 π, 3 δ", "spin": 1, "S²": 0.75, "highest_filled_level_eV": -3.04, "dipole_D": 1.56, "starts_tried": 15}, {"distance_Å": 0.4, "screening": 0.124, "electrons": "14 σ, 12 π, 3 δ", "spin": 1, "S²": 0.75, "highest_filled_level_eV": -1.83, "dipole_D": 0.83, "spin_in_other_methods": {"Hartree–Fock": 3}, "starts_tried": 15}, {"distance_Å": 0.45, "screening": 0.104, "electrons": "14 σ, 12 π, 3 δ", "spin": 1, "S²": 0.75, "highest_filled_level_eV": -1.03, "dipole_D": 0.4, "spin_in_other_methods": {"Hartree–Fock": 3}, "next_configuration_eV": 0.62, "starts_tried": 17}, {"distance_Å": 0.5, "screening": 0.0862, "electrons": "15 σ, 12 π, 2 δ", "spin": 3, "S²": 3.75, "highest_filled_level_eV": -2.72, "dipole_D": -2.83, "spin_in_other_methods": {"LDA": 1, "MP2": 1}, "next_configuration_eV": 0.11, "starts_tried": 17}, {"distance_Å": 0.6, "screening": 0.057, "electrons": "15 σ, 12 π, 2 δ", "spin": 3, "S²": 3.75, "highest_filled_level_eV": -2.79, "dipole_D": -3.33, "next_configuration_eV": 0.86, "starts_tried": 20}, {"distance_Å": 0.7, "screening": 0.0362, "electrons": "15 σ, 12 π, 2 δ", "spin": 3, "S²": 3.76, "highest_filled_level_eV": -2.92, "dipole_D": -3.32, "starts_tried": 23}, {"distance_Å": 0.8, "screening": 0.0224, "electrons": "15 σ, 12 π, 2 δ", "spin": 3, "S²": 3.76, "highest_filled_level_eV": -2.1, "dipole_D": 0.62, "next_configuration_eV": 0.52, "starts_tried": 15}, {"distance_Å": 0.9, "screening": 0.0136, "electrons": "15 σ, 12 π, 2 δ", "spin": 3, "S²": 3.76, "highest_filled_level_eV": -1.7, "dipole_D": 2.72, "spin_in_other_methods": {"LDA": 1, "ωB97M-V": 1}, "next_configuration_eV": 0.01, "starts_tried": 18}, {"distance_Å": 1.0, "screening": 0.00758, "electrons": "16 σ, 12 π, 1 δ", "spin": 1, "S²": 0.94, "highest_filled_level_eV": -2.81, "dipole_D": 1.89, "spin_in_other_methods": {"Hartree–Fock": 3}, "next_configuration_eV": 0.8, "starts_tried": 18}, {"distance_Å": 1.1, "screening": 0.00361, "electrons": "16 σ, 12 π, 1 δ", "spin": 1, "S²": 0.86, "highest_filled_level_eV": -2.73, "dipole_D": 3.25, "next_configuration_eV": 0.71, "starts_tried": 16}, {"distance_Å": 1.2, "screening": 0.000917, "electrons": "16 σ, 12 π, 1 δ", "spin": 1, "S²": 0.87, "highest_filled_level_eV": -2.97, "dipole_D": 4.2, "next_configuration_eV": 0.62, "starts_tried": 37}, {"distance_Å": 1.3, "screening": -0.000907, "electrons": "16 σ, 12 π, 1 δ", "spin": 1, "S²": 0.92, "highest_filled_level_eV": -3.36, "dipole_D": 4.88, "next_configuration_eV": 0.81, "starts_tried": 34}, {"distance_Å": 1.4, "screening": -0.00209, "electrons": "16 σ, 12 π, 1 δ", "spin": 1, "S²": 1.01, "highest_filled_level_eV": -3.78, "dipole_D": 5.28, "spin_in_other_methods": {"Hartree–Fock": 3}, "next_configuration_eV": 0.48, "starts_tried": 37}]}, "convergence_with_the_basis": [{"distance_Å": 0.2, "r²SCAN_eV": {"double_zeta": 3037.9, "triple_zeta": 3029.1, "quadruple_zeta": 3028.7}, "triple_over_quadruple_in_%": 0.0}, {"distance_Å": 0.5, "r²SCAN_eV": {"double_zeta": 348.6, "triple_zeta": 342.6, "quadruple_zeta": 342.3}, "triple_over_quadruple_in_%": 0.1}, {"distance_Å": 0.9, "r²SCAN_eV": {"double_zeta": 30.74, "triple_zeta": 29.98, "quadruple_zeta": 29.89}, "triple_over_quadruple_in_%": 0.3}, {"distance_Å": 1.2, "r²SCAN_eV": {"double_zeta": 1.712, "triple_zeta": 1.519, "quadruple_zeta": 1.498}, "triple_over_quadruple_in_%": 1.4}], "against_VASP": {"about": "How close VASP's PAW files can come. These are other runs than those above: r²SCAN without spin and with Fermi smearing of 0.3 eV, for the pair and its atoms, so that both codes treat spin and occupations alike. The values are free energies. VASP had its PBE-made files, a cubic box of 11 Å and the stated cutoff. Its error is against PySCF with all electrons, and includes those of its frozen cores, its overlapping spheres, its cutoff and its box, and that of PySCF's basis. The box's reached 3.5% in tests with Cs, at 3 eV. VASP's error is given as a percentage only where the all-electron repulsion is over 3 eV. A null is a run that didn't converge or finish, as VASP's may not where its spheres overlap far.", "values": [{"distance_Å": 0.6, "all_electrons_eV": 185.8, "VASP_eV": {"C and V at 400 eV": 124.3, "C and V_pv at 400 eV": 192.8, "C_h_GW and V_sv_GW at 900 eV": 171.8}, "error_in_%": {"C and V at 400 eV": -33.1, "C and V_pv at 400 eV": 3.8, "C_h_GW and V_sv_GW at 900 eV": -7.5}}, {"distance_Å": 0.7, "all_electrons_eV": 99.9, "VASP_eV": {"C and V at 400 eV": 79.16, "C and V_pv at 400 eV": 109.1, "C_h_GW and V_sv_GW at 900 eV": 91.96}, "error_in_%": {"C and V at 400 eV": -20.8, "C and V_pv at 400 eV": 9.3, "C_h_GW and V_sv_GW at 900 eV": -7.9}}, {"distance_Å": 0.8, "all_electrons_eV": 53.31, "VASP_eV": {"C and V at 400 eV": 49.05, "C and V_pv at 400 eV": 59.73, "C_h_GW and V_sv_GW at 900 eV": 48.95}, "error_in_%": {"C and V at 400 eV": -8.0, "C and V_pv at 400 eV": 12.1, "C_h_GW and V_sv_GW at 900 eV": -8.2}}, {"distance_Å": 0.9, "all_electrons_eV": 26.75, "VASP_eV": {"C and V at 400 eV": 28.75, "C and V_pv at 400 eV": 31.22, "C_h_GW and V_sv_GW at 900 eV": 25.02}, "error_in_%": {"C and V at 400 eV": 7.5, "C and V_pv at 400 eV": 16.7, "C_h_GW and V_sv_GW at 900 eV": -6.4}}, {"distance_Å": 1.0, "all_electrons_eV": 11.63, "VASP_eV": {"C and V at 400 eV": 15.12, "C and V_pv at 400 eV": 14.91, "C_h_GW and V_sv_GW at 900 eV": 11.16}, "error_in_%": {"C and V at 400 eV": 30.0, "C and V_pv at 400 eV": 28.2, "C_h_GW and V_sv_GW at 900 eV": -4.1}}, {"distance_Å": 1.1, "all_electrons_eV": 3.006, "VASP_eV": {"C and V at 400 eV": 6.092, "C and V_pv at 400 eV": 5.374, "C_h_GW and V_sv_GW at 900 eV": 2.894}, "error_in_%": {"C and V at 400 eV": 102.7, "C and V_pv at 400 eV": 78.8, "C_h_GW and V_sv_GW at 900 eV": -3.7}}, {"distance_Å": 1.2, "all_electrons_eV": -1.998, "VASP_eV": {"C and V at 400 eV": 0.209, "C and V_pv at 400 eV": -0.439, "C_h_GW and V_sv_GW at 900 eV": -2.034}}, {"distance_Å": 1.3, "all_electrons_eV": -4.868, "VASP_eV": {"C and V at 400 eV": -3.48, "C and V_pv at 400 eV": -3.956, "C_h_GW and V_sv_GW at 900 eV": -4.887}}, {"distance_Å": 1.4, "all_electrons_eV": -6.391, "VASP_eV": {"C and V at 400 eV": -5.599, "C and V_pv at 400 eV": -5.904, "C_h_GW and V_sv_GW at 900 eV": -6.401}}, {"distance_Å": 1.5, "all_electrons_eV": -7.04, "VASP_eV": {"C and V at 400 eV": -6.626, "C and V_pv at 400 eV": -6.777, "C_h_GW and V_sv_GW at 900 eV": -7.042}}, {"distance_Å": 1.6, "all_electrons_eV": -7.137, "VASP_eV": {"C and V at 400 eV": -6.937, "C and V_pv at 400 eV": -6.985, "C_h_GW and V_sv_GW at 900 eV": -7.135}}, {"distance_Å": 1.8, "all_electrons_eV": -6.49, "VASP_eV": {"C and V at 400 eV": -6.452, "C and V_pv at 400 eV": -6.427, "C_h_GW and V_sv_GW at 900 eV": -6.483}}]}, "notes_on_the_results": {"doubts": ["At 1.4 Å MP2 is over 1.5 eV and over 10% from CCSD(T), so its second order isn't enough there."]}, "run_times": ["a free atom's levels in PySCF, in r²SCAN and then Hartree–Fock, to choose its frozen core, 2 runs (1 atoms): 2 to 5 s each on 16 vCPUs (AMD EPYC).", "all-electron runs of a free atom in PySCF: a search of its configurations in r²SCAN, and then LDA, PBE0, ωB97M-V, Hartree–Fock, MP2 and CCSD(T), 2 runs (1 atoms): 6 to 315 s each on 16 vCPUs (AMD EPYC).", "all-electron runs of the pair at each distance in PySCF: a search of its configurations in r²SCAN, and then LDA, PBE0, ωB97M-V, Hartree–Fock, MP2 and CCSD(T) (2 atoms): 2,838 s on 16 vCPUs (AMD EPYC).", "a search of the pair's configurations, in all-electron Hartree–Fock in PySCF (2 atoms): 203 s on 16 vCPUs (AMD EPYC).", "all-electron runs of a free atom in PySCF, from each high-spin filling of its s and d orbitals: r²SCAN, LDA, PBE0, ωB97M-V, Hartree–Fock, MP2 and CCSD(T) (1 atoms): 146 s on 16 vCPUs (AMD EPYC).", "all-electron r²SCAN single points without spin in PySCF, of the pair and its atoms (2 atoms): 84 s on 16 vCPUs (AMD EPYC)."]}